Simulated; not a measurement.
{"formula": "La2CuO4", "space_group": "I4/mmm", "property": "vacancy", "of": {"defect": "O vacancy", "site": ["O", "4c", 0, 0.5, 0], "charge": 0}, "method": {"name": "r²SCAN supercell, relaxed in a fixed cell", "program": "dft", "known_error": "In 25 pure metals the vacancy's energy was 0.3 eV from the measured one on average and up to 1.1 eV off, and O's in twelve oxides 0.8 eV and up to 1.9; no alloy or metallic compound was checked, and of magnetic compounds only two oxides, whose O vacancies were 0.3 and 0.9 eV too high."}, "notes": ["It is in an antiferromagnetic supercell of 84 atoms that repeats every 10.7 Å.", "In the compound the chemical potential of O is at most its element's, and wherever it is lower, the vacancy costs less by as much.", "Only the neutral defect was calculated, though in a crystal with a gap a charged one may cost less.", "An element's sites are numbered in the order in which the structure lists them.", "The remaining notes are on the crystal's structure and ground state.", "A measured crystal that otherwise matches it is reported with a distortion to a lower symmetry, which the calculated one lacks.", "r²SCAN can choose the wrong magnetic order, or give one to a crystal that really has none."], "caution": "Some of these results are doubtful; see the notes after them.", "structure": {"cell": {"a": 3.783, "c": 13.182}, "sites": [["La", "4e", 0, 0, 0.3613], ["Cu", "2a", 0, 0, 0], ["O", "4c", 0, 0.5, 0], ["O", "4e", 0, 0, 0.1847]], "relaxed_in": "r²SCAN", "starting_structure": "a calculated one from the Materials Project"}, "values": {"formation_energy_with_its_atom_put_in_its_element_eV": 3.1, "the_same_with_no_atom_moved_eV": 3.78, "element_as": "O₂ molecules", "change_of_net_moment_muB": 0.0}, "ground_state": {"method": "r²SCAN", "program": "dft", "energy_above_hull_meV_per_atom": 29, "magnetic_order": "antiferromagnetic"}, "notes_on_the_results": {"notes": ["Another defect let the crystal relax to a form that is 3 meV per atom lower, so the crystal is unstable at 0 K, and these numbers are for the undistorted form.", "Of the sites that DFT relaxed, the cheapest is O1.", "Relaxing moves the nearest atoms: 2 Cu by 0.27 Å inwards. The only distance that shortens by 0.4 Å or more, to under 3.6 Å, is Cu–Cu, from 3.78 to 3.23 Å.", "The crystal's gap in r²SCAN is 0.86 eV, and the vacancy leaves no level deep in it, and no free electrons or holes. Its filled levels lie up to about 0.1 eV above the valence band, so any electrons that it frees lie there or lower.", "A learned potential (PET-OMat) finds the crystal itself ready to distort, which may be its own error, so DFT started from the undistorted crystal. Other minima weren't looked for, and one may be lower. Also relaxed: O2, 1.70 eV higher (its largest move is O's 0.49 Å and its highest filled level lies about 0.9 eV above the valence band).", "The remaining notes are on the crystal's structure and ground state.", "The crystal lies 29 meV per atom above another structure of this formula, one from the Materials Project in space group I4/mmm too but with its atoms arranged differently.", "Without a U, the gap in r²SCAN of a compound with moments on an open d shell can be several times too narrow."]}, "run_times": {"this_property": ["The learned potential PET-OMat, relaxations of a supercell with a vacancy (83 atoms, 2 defect positions): 55 s on 16 vCPUs (Intel Xeon).", "r²SCAN relaxation in a fixed cell, 4 runs (16 k-points, spin-polarised): from 2.9 min (84 atoms, 5 steps) to 4.7 min (83 atoms, 8 steps) on 16 vCPUs (AMD EPYC), summing to 16 min.", "r²SCAN single point, 6 runs (spin-polarised): from 13 s (14 atoms, 270 k-points) to 4.7 min (83 atoms, 45 k-points) on 16 vCPUs (AMD EPYC), summing to 14 min.", "r²SCAN single point (14 atoms, 96 k-points, spin-polarised): 9 s on 4 vCPUs (AMD EPYC).", "Together these used 8.0 vCPU-hours.", "Its runs, timed or not, include those on the perfect crystal, but not any shared ones behind its element's energy."]}}